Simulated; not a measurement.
{"formula": "ZnSnAs2", "space_group": "I-42d", "property": "the elastic constants, and the bulk, shear and Young's moduli", "method": {"name": "small strains, starting from the crystal as relaxed in BEEF-vdW", "program": "VASP 6.6.1", "run_in": "BEEF-vdW", "as_run": ["VASP strained the relaxed crystal, in BEEF-vdW."], "in_general": "The cell is strained slightly along each independent direction, its atoms are relaxed, and the elastic constants are read from the stresses, in the ground state's own method and magnetic order. The moduli are Hill's means for a dense polycrystal at 0 K. They say how a perfect crystal gives at first, and nothing of when it yields or breaks. Our DFT code, VASP or ABINIT gives the forces and stresses, and our own scripts fit the constants to them. Outside our DFT code they also relax the atoms, and they correct VASP's stress for its cutoff."}, "notes": ["VASP strained the relaxed crystal, in BEEF-vdW."], "values": {"bulk_modulus_in_GPa": 49, "shear_modulus_in_GPa": 30, "Young's_modulus_in_GPa": 74}, "structure": {"cell": {"a": 5.984, "c": 12.008}, "sites": [["Zn", "4a", 0, 0, 0], ["Sn", "4b", 0, 0, 0.5], ["As", "8d", 0.2275, 0.25, 0.125]], "relaxed_in": "BEEF-vdW", "starting_structure": "a measured one from the Crystallography Open Database"}, "notes_on_the_results": {"notes": ["Elastic constants in GPa (atoms relaxed under strains of about 2%, x along a and y in the plane of a and b): C₁₁ = 75.3, C₁₂ = 36.4, C₁₃ = 36.2, C₃₃ = 77.2, C₄₄ = 38.5, C₆₆ = 38.5.", "A polycrystal, by Hill's mean: bulk modulus 49.5 GPa, shear modulus 29.5 GPa, Young's modulus 73.9 GPa, Poisson's ratio 0.25."]}, "run_times": {"this_calculation": ["The learned potential PET-OMat, finite-difference Hessian to precondition DFT's relaxation, 4 runs (8 atoms): 7 to 8 s each on 4 vCPUs (Intel Xeon), summing to 31 s.", "VASP, BEEF-vdW relaxation in a fixed cell for the elastic constants, 4 runs (8 atoms, 12×12×12 k-mesh, 3 steps): 15 to 50 min each on 16 vCPUs, summing to 1.9 h.", "Together these used 30 vCPU-hours."]}}